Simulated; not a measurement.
{"material": "amorphous Si₀.₉Ti₀.₁O₁.₇₁N₀.₁₉ on GaN", "family": "amorphous insulators on GaN and silicon carbide", "design": {"channel": "GaN", "host": "Si", "guest": "Ti", "share": 0.1, "nitrogen": 0.1}, "what": "one cell of amorphous Si₀.₉Ti₀.₁O₁.₇₁N₀.₁₉", "formula": "Ti4N8O68Si36", "method": "Quenched from the melt with the learned potential PET-MAD, which also gave the vibrations, and relaxed with its cell in r²SCAN (our DFT code). The gap with vibrations is from one snapshot, so its difference from the gap at rest is noisy. A gap is at Γ. It passes over one filled level for every 20 anions, and up to as many empty ones that are spread over fewer than ten atoms. The optical permittivity is from r²SCAN in VASP.", "check_against_measurements": {"summary": "Barriers for holes were compared with 18 photoemission values from three groups, mostly of simple oxides on GaN. A change of insulator within one group's values was 0.63 eV off, against 1.03 eV for predicting no change, but among the metal oxides alone it was hardly better than predicting no change. Barriers for electrons failed the same check (1.6 eV off, no better than no change), and oxynitrides, the interface's own dipole and the other properties are unchecked.", "properties": {"barrier for holes": {"bar": "missed, with an error in a change of 0.63 eV, where 0.5 was allowed and predicting no change gives 1.03", "least_change_taken_as_resolved": "0.65 eV"}}, "failed": {"barrier for electrons": "an error in a change of 1.63 eV, against a bar of 0.50 and 1.60 for predicting no change"}}, "known_limit": "Against 12 measured cases on GaN and SiC, ten of this method's conduction edges were within about 0.8 eV, as often high as low. MgO's was about 3 eV too low, and that of an oxide of Al and Ti 1.5 eV too high. So a change in the barrier for electrons between insulators was no better than predicting none.", "caveats": ["By our own rule, a cell is partly crystallised if its cations' strongest Bragg peak is over half a perfect crystal's. Glassy ones have 0.15 to 0.4 of it, and some lie between.", "The hybrid's gaps of these glasses can miss those of real films by about 2 eV either way. Silica's is 9.9 eV against a measured 8.9 (Afanas'ev and Stesmans, 2000), and MgO's barriers on GaN are 2.3 eV for holes and 0.1 for electrons, against a measured 1.2 and 2.8 (Supardan and colleagues, 2019)."], "quench_ps": 13.8, "partly_crystallised": false, "density_g_cm3": 2.282, "optical_permittivity_zz": 2.402, "gap_ev": {"r2scan": 3.356, "hse06": 4.536, "dielectric_dependent_pbe0": 6.905, "dielectric_dependent_pbe0_with_vibrations": 6.698}, "cations": {"Si": {"anions_around": 3.944, "median_bond_angstrom": 1.626}, "Ti": {"anions_around": 4.75, "median_bond_angstrom": 1.904}}, "largest_force_left_ev_angstrom": 0.049, "structure_from_learned_potential": {"lattice_angstrom": [[12.107, 0.0, 0.0], [0.0, 12.107, 0.0], [0.0, 0.0, 12.107]], "sites_fractional": [["O", 0.6338, 0.6126, 0.892], ["Si", 0.6458, 0.0885, 0.7114], ["N", 0.7308, 0.2275, 0.9649], ["O", 0.8299, 0.3913, 0.8353], ["Si", 0.1875, 0.5555, 0.9588], ["O", 0.7469, 0.0129, 0.0125], ["Ti", 0.7281, 0.7219, 0.9436], ["O", 0.1699, 0.654, 0.8611], ["Si", 0.7156, 0.9306, 0.9134], ["O", 0.8246, 0.5532, 0.6223], ["O", 0.2897, 0.8776, 0.7256], ["Si", 0.8457, 0.4629, 0.9493], ["O", 0.0616, 0.4263, 0.2291], ["Si", 0.4897, 0.8761, 0.9686], ["O", 0.1012, 0.1318, 0.2156], ["O", 0.5905, 0.9298, 0.4602], ["Si", 0.3269, 0.6498, 0.6009], ["Si", 0.3956, 0.5124, 0.4093], ["N", 0.5227, 0.5488, 0.3838], ["Ti", 0.8584, 0.4469, 0.5137], ["O", 0.3901, 0.9995, 0.4924], ["O", 0.1827, 0.2153, 0.9683], ["O", 0.5737, 0.1214, 0.0976], ["O", 0.034, 0.548, 0.7287], ["O", 0.4861, 0.0058, 0.9394], ["Si", 0.0348, 0.89, 0.6811], ["O", 0.4891, 0.861, 0.6467], ["O", 0.1631, 0.3478, 0.406], ["Si", 0.6455, 0.5065, 0.362], ["O", 0.9279, 0.1528, 0.5443], ["O", 0.0443, 0.3022, 0.83], ["Si", 0.0261, 0.0725, 0.1163], ["O", 0.3763, 0.3809, 0.3912], ["O", 0.9262, 0.3667, 0.6478], ["O", 0.7691, 0.1444, 0.1798], ["O", 0.2907, 0.6078, 0.0369], ["O", 0.9294, 0.995, 0.1786], ["Si", 0.5807, 0.9441, 0.3254], ["Si", 0.4725, 0.1195, 0.0095], ["N", 0.2177, 0.4361, 0.9123], ["O", 0.1161, 0.6357, 0.2265], ["Si", 0.218, 0.6764, 0.3007], ["Si", 0.1803, 0.3146, 0.8774], ["O", 0.4326, 0.8102, 0.8677], ["Si", 0.231, 0.0947, 0.9944], ["Si", 0.1827, 0.7715, 0.5223], ["Ti", 0.9, 0.2478, 0.938], ["O", 0.5177, 0.8356, 0.2752], ["O", 0.7567, 0.6929, 0.0888], ["O", 0.5398, 0.063, 0.6353], ["O", 0.2577, 0.2718, 0.775], ["Si", 0.7776, 0.5751, 0.1445], ["O", 0.924, 0.3835, 0.0188], ["O", 0.9664, 0.2707, 0.3658], ["Si", 0.9981, 0.2684, 0.7068], ["Si", 0.9631, 0.1466, 0.4164], ["O", 0.6723, 0.9987, 0.8067], ["O", 0.6989, 0.5474, 0.2454], ["O", 0.9818, 0.4737, 0.4278], ["O", 0.8099, 0.8391, 0.8818], ["Si", 0.8163, 0.0378, 0.245], ["Si", 0.2338, 0.2159, 0.6586], ["O", 0.1025, 0.2334, 0.6328], ["Si", 0.7053, 0.1315, 0.0629], ["Si", 0.0407, 0.5429, 0.1649], ["N", 0.4944, 0.4842, 0.0291], ["N", 0.7354, 0.4372, 0.4367], ["O", 0.4194, 0.8566, 0.0813], ["O", 0.2684, 0.0302, 0.8827], ["O", 0.3481, 0.1162, 0.0607], ["O", 0.7486, 0.0794, 0.6273], ["O", 0.5013, 0.2211, 0.9272], ["O", 0.3172, 0.7603, 0.5219], ["Si", 0.6032, 0.4976, 0.9523], ["Si", 0.4058, 0.8118, 0.7391], ["N", 0.2916, 0.1719, 0.3597], ["O", 0.1463, 0.7298, 0.4041], ["O", 0.865, 0.5825, 0.8884], ["O", 0.1345, 0.0183, 0.0509], ["O", 0.0833, 0.0869, 0.4164], ["Si", 0.6222, 0.2641, 0.8822], ["O", 0.4623, 0.6627, 0.1587], ["Si", 0.4225, 0.786, 0.1954], ["Si", 0.502, 0.9615, 0.5571], ["O", 0.4867, 0.0424, 0.3073], ["Si", 0.1767, 0.0949, 0.3195], ["N", 0.9588, 0.1547, 0.027], ["Si", 0.1015, 0.6587, 0.7484], ["O", 0.1015, 0.9708, 0.7617], ["O", 0.1849, 0.6677, 0.6297], ["O", 0.3016, 0.2707, 0.5594], ["O", 0.3911, 0.68, 0.7109], ["Si", 0.2835, 0.2938, 0.4284], ["O", 0.2996, 0.7694, 0.2473], ["O", 0.3566, 0.539, 0.5405], ["Si", 0.2332, 0.9936, 0.7615], ["O", 0.8649, 0.0748, 0.3634], ["O", 0.0241, 0.7673, 0.734], ["O", 0.0779, 0.559, 0.0383], ["O", 0.9168, 0.1639, 0.7474], ["Ti", 0.8909, 0.5044, 0.7421], ["O", 0.2968, 0.5755, 0.3389], ["O", 0.2581, 0.9846, 0.3139], ["Si", 0.8783, 0.0816, 0.6443], ["O", 0.6156, 0.3971, 0.867], ["O", 0.6362, 0.2116, 0.7591], ["Si", 0.0448, 0.3809, 0.3542], ["O", 0.261, 0.085, 0.669], ["O", 0.1068, 0.8686, 0.567], ["O", 0.9067, 0.5627, 0.171], ["Si", 0.3668, 0.0502, 0.369], ["O", 0.9227, 0.9551, 0.652], ["O", 0.7358, 0.4868, 0.0361], ["Si", 0.4144, 0.5798, 0.069], ["O", 0.7042, 0.9619, 0.2725], ["N", 0.6228, 0.8356, 0.9649]]}, "structure_after_r2scan": {"lattice_angstrom": [[11.773, 0.034, 0.002], [0.034, 12.16, 0.449], [0.002, 0.449, 12.23]], "sites_fractional": [["O", 0.6341, 0.6108, 0.8824], ["Si", 0.6467, 0.098, 0.7108], ["N", 0.7308, 0.2174, 0.9618], ["O", 0.8284, 0.396, 0.84], ["Si", 0.1848, 0.5569, 0.9551], ["O", 0.7688, 0.9984, 0.009], ["Ti", 0.7331, 0.7165, 0.9315], ["O", 0.1682, 0.6551, 0.8507], ["Si", 0.7346, 0.9282, 0.9074], ["O", 0.8205, 0.5572, 0.6141], ["O", 0.2876, 0.8757, 0.7312], ["Si", 0.8506, 0.4645, 0.9487], ["O", 0.0775, 0.4411, 0.2301], ["Si", 0.4939, 0.8713, 0.9587], ["O", 0.1086, 0.1345, 0.217], ["O", 0.5897, 0.9165, 0.4729], ["Si", 0.3263, 0.6543, 0.5995], ["Si", 0.3895, 0.5204, 0.413], ["N", 0.5196, 0.5587, 0.3846], ["Ti", 0.8549, 0.4501, 0.5154], ["O", 0.3908, 0.9991, 0.5067], ["O", 0.1899, 0.2033, 0.9632], ["O", 0.5788, 0.0807, 0.0837], ["O", 0.0322, 0.5526, 0.7229], ["O", 0.4807, 0.0005, 0.9161], ["Si", 0.0317, 0.8989, 0.665], ["O", 0.4943, 0.8524, 0.6622], ["O", 0.1588, 0.3408, 0.4124], ["Si", 0.6396, 0.5035, 0.3618], ["O", 0.9255, 0.1796, 0.5347], ["O", 0.0427, 0.2967, 0.8325], ["Si", 0.0286, 0.0695, 0.1309], ["O", 0.3734, 0.3907, 0.3938], ["O", 0.9239, 0.3722, 0.6528], ["O", 0.7641, 0.1278, 0.1757], ["O", 0.2902, 0.6079, 0.0291], ["O", 0.9359, 0.99, 0.2023], ["Si", 0.5806, 0.933, 0.3382], ["Si", 0.4729, 0.0991, 0.0005], ["N", 0.2047, 0.4339, 0.9205], ["O", 0.1064, 0.6538, 0.2219], ["Si", 0.21, 0.6892, 0.2974], ["Si", 0.1822, 0.314, 0.8798], ["O", 0.4274, 0.7929, 0.8776], ["Si", 0.2279, 0.0786, 0.9982], ["Si", 0.1836, 0.7836, 0.5122], ["Ti", 0.9016, 0.2499, 0.9473], ["O", 0.5179, 0.8305, 0.2825], ["O", 0.7465, 0.6843, 0.0791], ["O", 0.5406, 0.0554, 0.6432], ["O", 0.2627, 0.2875, 0.7747], ["Si", 0.7709, 0.5656, 0.139], ["O", 0.9302, 0.3818, 0.0204], ["O", 0.9641, 0.2774, 0.3408], ["Si", 0.9992, 0.2695, 0.71], ["Si", 0.958, 0.1594, 0.41], ["O", 0.6986, 0.01, 0.8032], ["O", 0.6913, 0.5297, 0.2395], ["O", 0.9782, 0.47, 0.4233], ["O", 0.8262, 0.8333, 0.8776], ["Si", 0.8167, 0.0319, 0.2581], ["Si", 0.2422, 0.2222, 0.6678], ["O", 0.1074, 0.2384, 0.6392], ["Si", 0.7129, 0.1096, 0.0557], ["Si", 0.042, 0.5559, 0.1627], ["N", 0.4983, 0.4887, 0.0373], ["N", 0.7297, 0.4318, 0.442], ["O", 0.4368, 0.8592, 0.0797], ["O", 0.2508, 0.0068, 0.8939], ["O", 0.3501, 0.0896, 0.0598], ["O", 0.743, 0.107, 0.6171], ["O", 0.496, 0.2154, 0.932], ["O", 0.3219, 0.7678, 0.5164], ["Si", 0.6012, 0.4957, 0.9497], ["Si", 0.4018, 0.8014, 0.7489], ["N", 0.2973, 0.1752, 0.3662], ["O", 0.1419, 0.7446, 0.3983], ["O", 0.8681, 0.5848, 0.8822], ["O", 0.1317, 0.0084, 0.0682], ["O", 0.0794, 0.0956, 0.4196], ["Si", 0.6177, 0.2615, 0.8824], ["O", 0.4578, 0.662, 0.161], ["Si", 0.4275, 0.7864, 0.1954], ["Si", 0.5058, 0.9554, 0.57], ["O", 0.49, 0.0365, 0.3173], ["Si", 0.1788, 0.1008, 0.3274], ["N", 0.9585, 0.1524, 0.0381], ["Si", 0.0968, 0.6648, 0.7397], ["O", 0.0958, 0.9724, 0.7485], ["O", 0.1806, 0.6763, 0.6216], ["O", 0.3115, 0.2689, 0.5622], ["O", 0.3831, 0.6751, 0.714], ["Si", 0.2866, 0.2938, 0.4322], ["O", 0.2974, 0.7791, 0.2399], ["O", 0.3537, 0.5451, 0.5429], ["Si", 0.23, 0.9888, 0.7683], ["O", 0.8572, 0.0839, 0.3691], ["O", 0.0165, 0.7731, 0.7186], ["O", 0.0755, 0.5719, 0.0359], ["O", 0.918, 0.1615, 0.7396], ["Ti", 0.8868, 0.5082, 0.7374], ["O", 0.2854, 0.5847, 0.3435], ["O", 0.2578, 0.9876, 0.3325], ["Si", 0.8765, 0.0973, 0.6326], ["O", 0.6084, 0.3953, 0.8719], ["O", 0.6244, 0.2155, 0.7598], ["Si", 0.0454, 0.3847, 0.3497], ["O", 0.2725, 0.0927, 0.6909], ["O", 0.1105, 0.8815, 0.5557], ["O", 0.9031, 0.5593, 0.169], ["Si", 0.3701, 0.0505, 0.3817], ["O", 0.9189, 0.9695, 0.6311], ["O", 0.7368, 0.4819, 0.0327], ["Si", 0.4156, 0.5836, 0.0707], ["O", 0.7099, 0.9483, 0.2907], ["N", 0.6307, 0.8361, 0.946]]}, "run_times": ["r²SCAN and HSE06 on the channel's crystal in our DFT code (4 atoms): 11 s on 16 vCPUs (Intel Xeon).", "melt, quench and vibrations of the glass with PET-MAD, 6 runs (116 atoms): 2,760 to 3,113 s each on 4 vCPUs (AMD EPYC).", "r²SCAN relaxation of the glass in our DFT code, 6 runs (116 atoms): 142 to 260 s each on 16 vCPUs (AMD EPYC).", "levels of the glass in our DFT code, once with HSE06 and twice with dielectric-dependent PBE0, 6 runs (116 atoms): 180 to 379 s each on 16 vCPUs (AMD EPYC, Intel Xeon).", "melt and quench of the insulator on the channel with PET-MAD, 10 runs (296 atoms): 544 to 1,704 s each on 16 vCPUs (AMD EPYC, Intel Xeon).", "r²SCAN relaxation of the stack in our DFT code, 10 runs (386 atoms): 368 to 1,121 s each on 16 vCPUs (AMD EPYC, Intel Xeon)."]}